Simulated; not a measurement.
{"formula": "Li2PtH2", "space_group": "Immm", "property": "Seebeck coefficient against doping and temperature", "of": {"carriers": "electrons"}, "method": {"name": "Boltzmann equation at a constant relaxation time, on HSE06's bands with spin–orbit coupling, as our own script fitted them to its levels and r²SCAN's", "program": "The DFT code and BoltzTraP2 26.3.1", "known_error": "In our tests on five undoped semimetals at 300 K, it had the wrong sign in two, and missed the measured coefficients by 8 to 79 μV/K, while it gave another, Fe₂VAl, a false gap of about 1 eV. In later tests with the DFT code on ScAs and WSi₂, whose bands overlap by over 1 eV, it had the right signs, and missed their small coefficients by up to 7 μV/K. Our only test on a doped crystal whose bands overlap by over 0.1 eV in r²SCAN was Cu₃SbSe₄, which is really a semiconductor, and there it missed measured coefficients by up to 370 μV/K."}, "notes": ["Each mass is that of one parabolic band with as many electrons and the same conductivity or Seebeck coefficient. Those are of the electrons alone, and count the undoped crystal's own among them.", "While one sign of carrier conducts, the coefficient depends on how the relaxation time changes with energy, and not on its length. The second set of values has scattering in proportion to the density of states, which in doped crystals missed measurements by more, nearly always falling short, and sometimes had the wrong sign. Among undoped semimetals it had the measured sign in CoSi, NbP, NbAs, TaAs and ScAs, but on r²SCAN's bands not in Fe₂VAl.", "Doping only moves the Fermi level in the static crystal's bands, which is crude at 10²¹ per cm³. Phonon drag and polarons are left out, and whether the crystal can be so doped or so heated isn't calculated."], "caution": "Some of these results are doubtful; see the notes after them.", "values": {"net_doping_per_cm3": [1e+18, 1e+19, 1e+20, 1e+21], "seebeck_coefficient_microvolt_per_K": {"300 K": [5, 6, 6, 11], "600 K": [11, 12, 12, 15], "900 K": [15, 15, 15, 13]}, "seebeck_coefficient_with_scattering_by_density_of_states_microvolt_per_K": {"300 K": [11, 11, 11, 12], "600 K": [18, 18, 19, 19], "900 K": [22, 22, 23, 22]}, "seebeck_coefficient_by_axis_microvolt_per_K": {"a": {"300 K": [15, 15, 17, 34], "600 K": [30, 30, 32, 53], "900 K": [41, 41, 43, 53]}, "b": {"300 K": [-5, -5, -5, -4], "600 K": [-9, -9, -9, -10], "900 K": [-14, -14, -14, -16]}, "c": {"300 K": [-6, -6, -5, 5], "600 K": [-8, -8, -7, 8], "900 K": [-9, -9, -8, 3]}}, "conductivity_over_relaxation_time_1e18_per_ohm_m_s": {"300 K": [370, 370, 370, 320], "600 K": [370, 370, 360, 320], "900 K": [370, 370, 360, 320]}, "conductivity_over_relaxation_time_by_axis_1e18_per_ohm_m_s": {"a": {"300 K": [590, 590, 570, 370], "600 K": [580, 580, 560, 370], "900 K": [570, 570, 550, 400]}, "b": {"300 K": [500, 500, 510, 550], "600 K": [500, 500, 510, 550], "900 K": [510, 510, 510, 550]}, "c": {"300 K": [23, 23, 23, 24], "600 K": [23, 23, 23, 23], "900 K": [22, 22, 22, 23]}}, "undoped_seebeck_coefficient_microvolt_per_K": {"300 K": 5, "600 K": 11, "900 K": 15}, "undoped_seebeck_coefficient_with_scattering_by_density_of_states_microvolt_per_K": {"300 K": 11, "600 K": 18, "900 K": 22}, "undoped_seebeck_coefficient_by_axis_microvolt_per_K": {"a": {"300 K": 15, "600 K": 30, "900 K": 41}, "b": {"300 K": -5, "600 K": -9, "900 K": -14}, "c": {"300 K": -6, "600 K": -8, "900 K": -9}}, "undoped_conductivity_over_relaxation_time_1e18_per_ohm_m_s": {"300 K": 370, "600 K": 370, "900 K": 370}, "undoped_conductivity_over_relaxation_time_by_axis_1e18_per_ohm_m_s": {"a": {"300 K": 590, "600 K": 580, "900 K": 570}, "b": {"300 K": 500, "600 K": 500, "900 K": 510}, "c": {"300 K": 23, "600 K": 23, "900 K": 22}}, "undoped_carriers_of_each_sign_per_cm3": {"300 K": 1.2e+21, "600 K": 1.2e+21, "900 K": 1.3e+21}, "fermi_level_above_the_conduction_band_bottom_eV": {"300 K": [0.73, 0.73, 0.74, 0.87], "600 K": [0.73, 0.73, 0.74, 0.87], "900 K": [0.72, 0.73, 0.74, 0.87]}, "conductivity_mass_in_electron_masses": {"300 K": [0.2, 0.2, 0.21, 0.24], "600 K": [0.21, 0.21, 0.21, 0.24], "900 K": [0.21, 0.21, 0.21, 0.23]}, "seebeck_mass_in_electron_masses": {"300 K": [0.27, 0.27, 0.27, 0.28], "600 K": [0.26, 0.26, 0.27, 0.41], "900 K": [0.31, 0.31, 0.32, 0.52]}, "overlap_of_these_bands_eV": 1.1}, "structure": {"cell": {"a": 3.02, "b": 3.241, "c": 10.052}, "sites": [["Li", "4i", 0, 0, 0.3619], ["Pt", "2a", 0, 0, 0], ["H", "4i", 0, 0, 0.1641]], "relaxed_in": "r²SCAN", "starting_structure": "a calculated one from the Materials Project"}, "ground_state": {"method": "r²SCAN", "program": "dft", "energy_above_hull_meV_per_atom": 0, "magnetic_order": "none"}, "notes_on_the_results": {"notes": ["The bands are r²SCAN's, corrected by a fit to HSE06's own levels at 80 k-points. Near the edges the fit misses a point that is left out of it by about 7 meV, on average.", "The bands have an overlap of 1.10 eV, against an overlap of 0.94 eV in r²SCAN with spin–orbit coupling. A narrow gap or an overlap can change much with the method, and these results with it.", "Within 0.3 eV of their bottom, the conduction bands have minima at the zone-boundary point k = (0, 0.5, 0.5) (2 valleys) and at a point near k = (0, 0.52, 0.08) (2 valleys, 0.01 eV higher). Here k is in the reciprocal axes of the conventional cell. Valleys with a barrier of under 15 meV between them count as one.", "BoltzTraP2 interpolated the bands from 658 k-points that symmetry leaves distinct, and misses further points in and around the overlap by about 8 meV.", "If the real crystal has a gap, even HSE06 may leave it too narrow or closed, since the structure was relaxed without one, which can move the bonds that set it.", "The undoped crystal's own electrons and holes change the coefficient by 10 μV/K or more up to 10²¹ per cm³ at 300 K, up to 10²¹ at 600 K and up to 10²¹ at 900 K, and the second set's often at heavier doping and lower temperature too. Those values, of which some even have their sign reversed, hang on the overlap, and on giving electrons and holes the same relaxation time.", "The undoped values hang on the overlap, and the coefficient above all on the assumption that electrons and holes have the same relaxation time.", "The values without an axis are for grains of all orientations side by side. It can conduct under 5% as well along c as it does at best, so the coefficient there is of little use, and a few carriers of the other sign can set it.", "No doping that was calculated gives the coefficient the carriers' own sign, so they have no power factor."]}, "run_times": {"this_property": ["r²SCAN+SOC single point with band energies, 6 runs (5 atoms, 1,125 k-points): from 4 s (bands at 26 k-points) to 11 s (bands at 264 k-points) on 16 vCPUs (AMD EPYC), summing to 43 s.", "Gaussian-process model of a hybrid's correction to the bands, 3 runs: 1 to 2 s each on 4 vCPUs (AMD EPYC), summing to 5 s.", "HSE06+SOC single point with band energies, 2 runs (5 atoms, 147 k-points, light settings): 13 s (bands at 28 k-points) and 17 s (bands at 20 k-points) on 16 vCPUs (AMD EPYC).", "BoltzTraP2, band interpolation and Boltzmann transport (5 atoms, 4 bands, 658 irreducible k-points): 11 s on 4 vCPUs (AMD EPYC).", "BoltzTraP2, band interpolation and search for valleys (5 atoms, 4 bands, 658 irreducible k-points): 9 s on 4 vCPUs (AMD EPYC).", "Together these used 21 vCPU-minutes."]}}